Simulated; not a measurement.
{"material": "amorphous Hf₀.₈Sr₀.₂O₁.₈ on 4H-SiC", "family": "amorphous insulators on GaN and silicon carbide", "design": {"channel": "4H-SiC", "host": "Hf", "guest": "Sr", "share": 0.2, "nitrogen": 0}, "what": "one periodic stack of amorphous Hf₀.₈Sr₀.₂O₁.₈ and 4H-SiC(0001), with two interfaces", "formula": "Hf28Sr7C120H24O75Si120", "method": "Quenched from the melt with the learned potential PET-MAD, and partly relaxed in r²SCAN with the channel's inner planes held. The barriers use this stack's line-up, HSE06 edges for the channel, and dielectric-dependent PBE0 edges for the vibrating glass. The channel is two mirrored halves, whose backs are capped with hydrogen and face each other across a gap.", "check_against_measurements": {"summary": "Barriers for holes were compared with 18 photoemission values from three groups, mostly of simple oxides on GaN. A change of insulator within one group's values was 0.63 eV off, against 1.03 eV for predicting no change, but among the metal oxides alone it was hardly better than predicting no change. Barriers for electrons failed the same check (1.6 eV off, no better than no change), and oxynitrides, the interface's own dipole and the other properties are unchecked.", "properties": {"barrier for holes": {"bar": "missed, with an error in a change of 0.63 eV, where 0.5 was allowed and predicting no change gives 1.03", "least_change_taken_as_resolved": "0.65 eV"}}, "failed": {"barrier for electrons": "an error in a change of 1.63 eV, against a bar of 0.50 and 1.60 for predicting no change"}}, "known_limit": "Against 12 measured cases on GaN and SiC, ten of this method's conduction edges were within about 0.8 eV, as often high as low. MgO's was about 3 eV too low, and that of an oxide of Al and Ti 1.5 eV too high. So a change in the barrier for electrons between insulators was no better than predicting none.", "caveats": ["By our own rule, a cell is partly crystallised if its cations' strongest Bragg peak is over half a perfect crystal's. Glassy ones have 0.15 to 0.4 of it, and some lie between.", "The hybrid's gaps of these glasses can miss those of real films by about 2 eV either way. Silica's is 9.9 eV against a measured 8.9 (Afanas'ev and Stesmans, 2000), and MgO's barriers on GaN are 2.3 eV for holes and 0.1 for electrons, against a measured 1.2 and 2.8 (Supardan and colleagues, 2019)."], "against_photoemission": "This very pair wasn't compared. In the check's HfO₂ on 4H-SiC, the insulator's conduction edge over the channel's valence edge is 0.23 eV above one group's measured value, and the barrier for holes is 0.57 eV above one group's measured value. This design may miss by another amount.", "quench_ps": 13.8, "partly_crystallised": false, "strongest_bragg_peak_of_the_cations": 0.366, "barriers_ev": {"electrons": 1.453, "holes": 1.748}, "r2scan_gap_at_one_k_point_ev": 3.08, "largest_force_left_ev_angstrom": 0.067, "structure_from_learned_potential": {"lattice_angstrom": [[9.228, 5.328, 0.0], [-9.228, 5.328, 0.0], [0.0, 0.0, 46.069]], "sites_fractional": [["Si", 0.9971, 0.5004, 0.5957], ["Si", 0.1638, 0.8387, 0.5956], ["Si", 0.9932, 0.9942, 0.5947], ["Si", 0.1632, 0.3275, 0.5952], ["Si", 0.3293, 0.6629, 0.5953], ["Si", 0.3304, 0.1657, 0.5933], ["Si", 0.4943, 0.498, 0.5959], ["Si", 0.6638, 0.831, 0.5948], ["Si", 0.4969, 0.0011, 0.5945], ["Si", 0.6625, 0.332, 0.5931], ["Si", 0.8287, 0.6644, 0.5941], ["Si", 0.8307, 0.1657, 0.597], ["C", 0.1636, 0.6677, 0.5825], ["C", 0.3323, 0.0007, 0.5806], ["C", 0.1614, 0.1618, 0.5812], ["C", 0.3283, 0.4958, 0.5814], ["C", 0.4971, 0.8326, 0.582], ["C", 0.4968, 0.3336, 0.5809], ["C", 0.6619, 0.6641, 0.5815], ["C", 0.8297, 0.9997, 0.5818], ["C", 0.666, 0.166, 0.5814], ["C", 0.8311, 0.4988, 0.5812], ["C", 0.9946, 0.8307, 0.5808], ["C", 0.9975, 0.3325, 0.5827], ["Si", 0.166, 0.6667, 0.5408], ["Si", 0.3332, 0.9999, 0.5399], ["Si", 0.1655, 0.1657, 0.5401], ["Si", 0.3323, 0.4991, 0.5404], ["Si", 0.4994, 0.8332, 0.5405], ["Si", 0.4994, 0.3337, 0.5399], ["Si", 0.6656, 0.6662, 0.5403], ["Si", 0.8327, 0.0002, 0.5405], ["Si", 0.6669, 0.1664, 0.5402], ["Si", 0.8334, 0.5001, 0.5401], ["Si", 0.9991, 0.8329, 0.5401], ["Si", 0.9995, 0.3332, 0.5408], ["C", 0.1667, 0.5, 0.5267], ["C", 0.3333, 0.8333, 0.5267], ["C", 0.1667, 1.0, 0.5267], ["C", 0.3333, 0.3333, 0.5267], ["C", 0.5, 0.6667, 0.5267], ["C", 0.5, 0.1667, 0.5267], ["C", 0.6667, 0.5, 0.5267], ["C", 0.8333, 0.8333, 0.5267], ["C", 0.6667, 1.0, 0.5267], ["C", 0.8333, 0.3333, 0.5267], ["C", 0.0, 0.6667, 0.5267], ["C", 0.0, 0.1667, 0.5267], ["Si", 0.1667, 0.5, 0.4855], ["Si", 0.3333, 0.8333, 0.4855], ["Si", 0.1667, 1.0, 0.4855], ["Si", 0.3333, 0.3333, 0.4855], ["Si", 0.5, 0.6667, 0.4855], ["Si", 0.5, 0.1667, 0.4855], ["Si", 0.6667, 0.5, 0.4855], ["Si", 0.8333, 0.8333, 0.4855], ["Si", 0.6667, 1.0, 0.4855], ["Si", 0.8333, 0.3333, 0.4855], ["Si", 0.0, 0.6667, 0.4855], ["Si", 0.0, 0.1667, 0.4855], ["C", 0.1667, 0.6667, 0.4719], ["C", 0.3333, 0.0, 0.4719], ["C", 0.1667, 0.1667, 0.4719], ["C", 0.3333, 0.5, 0.4719], ["C", 0.5, 0.8333, 0.4719], ["C", 0.5, 0.3333, 0.4719], ["C", 0.6667, 0.6667, 0.4719], ["C", 0.8333, 0.0, 0.4719], ["C", 0.6667, 0.1667, 0.4719], ["C", 0.8333, 0.5, 0.4719], ["C", 0.0, 0.8333, 0.4719], ["C", 0.0, 0.3333, 0.4719], ["Si", 0.1667, 0.6667, 0.4309], ["Si", 0.3333, 0.0, 0.4309], ["Si", 0.1667, 0.1667, 0.4309], ["Si", 0.3333, 0.5, 0.4309], ["Si", 0.5, 0.8333, 0.4309], ["Si", 0.5, 0.3333, 0.4309], ["Si", 0.6667, 0.6667, 0.4309], ["Si", 0.8333, 0.0, 0.4309], ["Si", 0.6667, 0.1667, 0.4309], ["Si", 0.8333, 0.5, 0.4309], ["Si", 0.0, 0.8333, 0.4309], ["Si", 0.0, 0.3333, 0.4309], ["C", 1.0, 0.5, 0.4173], ["C", 0.1667, 0.8333, 0.4173], ["C", 0.0, 0.0, 0.4173], ["C", 0.1667, 0.3333, 0.4173], ["C", 0.3333, 0.6667, 0.4173], ["C", 0.3333, 0.1667, 0.4173], ["C", 0.5, 0.5, 0.4173], ["C", 0.6667, 0.8333, 0.4173], ["C", 0.5, 1.0, 0.4173], ["C", 0.6667, 0.3333, 0.4173], ["C", 0.8333, 0.6667, 0.4173], ["C", 0.8333, 0.1667, 0.4173], ["Si", 1.0, 0.5, 0.3762], ["Si", 0.1667, 0.8333, 0.3762], ["Si", 0.0, 0.0, 0.3762], ["Si", 0.1667, 0.3333, 0.3762], ["Si", 0.3333, 0.6667, 0.3762], ["Si", 0.3333, 0.1667, 0.3762], ["Si", 0.5, 0.5, 0.3762], ["Si", 0.6667, 0.8333, 0.3762], ["Si", 0.5, 1.0, 0.3762], ["Si", 0.6667, 0.3333, 0.3762], ["Si", 0.8333, 0.6667, 0.3762], ["Si", 0.8333, 0.1667, 0.3762], ["C", 0.1667, 0.6667, 0.3625], ["C", 0.3333, 0.0, 0.3625], ["C", 0.1667, 0.1667, 0.3625], ["C", 0.3333, 0.5, 0.3625], ["C", 0.5, 0.8333, 0.3625], ["C", 0.5, 0.3333, 0.3625], ["C", 0.6667, 0.6667, 0.3625], ["C", 0.8333, 0.0, 0.3625], ["C", 0.6667, 0.1667, 0.3625], ["C", 0.8333, 0.5, 0.3625], ["C", 0.0, 0.8333, 0.3625], ["C", 0.0, 0.3333, 0.3625], ["H", 0.1667, 0.6667, 0.3393], ["H", 0.3333, 0.0, 0.3393], ["H", 0.1667, 0.1667, 0.3393], ["H", 0.3333, 0.5, 0.3393], ["H", 0.5, 0.8333, 0.3393], ["H", 0.5, 0.3333, 0.3393], ["H", 0.6667, 0.6667, 0.3393], ["H", 0.8333, 0.0, 0.3393], ["H", 0.6667, 0.1667, 0.3393], ["H", 0.8333, 0.5, 0.3393], ["H", 0.0, 0.8333, 0.3393], ["H", 0.0, 0.3333, 0.3393], ["Si", 0.005, 0.5067, 0.9978], ["Si", 0.1665, 0.8374, 0.9991], ["Si", 0.0004, 0.001, 0.0001], ["Si", 0.1674, 0.3366, 0.0003], ["Si", 0.3342, 0.6702, 0.0005], ["Si", 0.337, 0.1711, 0.9997], ["Si", 0.5011, 0.5041, 0.0006], ["Si", 0.6675, 0.8367, 0.0024], ["Si", 0.5014, 0.0034, 0.0008], ["Si", 0.6694, 0.3347, 0.9984], ["Si", 0.8331, 0.6707, 0.9986], ["Si", 0.8357, 0.1692, 0.0004], ["C", 0.1681, 0.6715, 0.0131], ["C", 0.3339, 0.0033, 0.0133], ["C", 0.1681, 0.1687, 0.0129], ["C", 0.3331, 0.5026, 0.0138], ["C", 0.5, 0.836, 0.0143], ["C", 0.5029, 0.3359, 0.013], ["C", 0.668, 0.6692, 0.014], ["C", 0.8362, 0.0029, 0.0142], ["C", 0.6688, 0.1694, 0.0135], ["C", 0.8354, 0.5034, 0.0115], ["C", 0.9998, 0.8351, 0.0133], ["C", 0.0018, 0.3384, 0.0131], ["Si", 0.1665, 0.6673, 0.0543], ["Si", 0.3332, 0.0006, 0.0545], ["Si", 0.1669, 0.1668, 0.0545], ["Si", 0.333, 0.5004, 0.0548], ["Si", 0.4996, 0.8337, 0.0551], ["Si", 0.5007, 0.3335, 0.0544], ["Si", 0.6672, 0.6668, 0.0548], ["Si", 0.8342, 0.0006, 0.055], ["Si", 0.6671, 0.1675, 0.0546], ["Si", 0.8338, 0.5006, 0.0537], ["Si", 0.9997, 0.8334, 0.0544], ["Si", 0.0004, 0.3347, 0.0544], ["C", 0.1667, 0.5, 0.0682], ["C", 0.3333, 0.8333, 0.0682], ["C", 0.1667, 1.0, 0.0682], ["C", 0.3333, 0.3333, 0.0682], ["C", 0.5, 0.6667, 0.0682], ["C", 0.5, 0.1667, 0.0682], ["C", 0.6667, 0.5, 0.0682], ["C", 0.8333, 0.8333, 0.0682], ["C", 0.6667, 1.0, 0.0682], ["C", 0.8333, 0.3333, 0.0682], ["C", 0.0, 0.6667, 0.0682], ["C", 0.0, 0.1667, 0.0682], ["Si", 0.1667, 0.5, 0.1093], ["Si", 0.3333, 0.8333, 0.1093], ["Si", 0.1667, 1.0, 0.1093], ["Si", 0.3333, 0.3333, 0.1093], ["Si", 0.5, 0.6667, 0.1093], ["Si", 0.5, 0.1667, 0.1093], ["Si", 0.6667, 0.5, 0.1093], ["Si", 0.8333, 0.8333, 0.1093], ["Si", 0.6667, 1.0, 0.1093], ["Si", 0.8333, 0.3333, 0.1093], ["Si", 0.0, 0.6667, 0.1093], ["Si", 0.0, 0.1667, 0.1093], ["C", 0.1667, 0.6667, 0.123], ["C", 0.3333, 0.0, 0.123], ["C", 0.1667, 0.1667, 0.123], ["C", 0.3333, 0.5, 0.123], ["C", 0.5, 0.8333, 0.123], ["C", 0.5, 0.3333, 0.123], ["C", 0.6667, 0.6667, 0.123], ["C", 0.8333, 0.0, 0.123], ["C", 0.6667, 0.1667, 0.123], ["C", 0.8333, 0.5, 0.123], ["C", 0.0, 0.8333, 0.123], ["C", 0.0, 0.3333, 0.123], ["Si", 0.1667, 0.6667, 0.164], ["Si", 0.3333, 0.0, 0.164], ["Si", 0.1667, 0.1667, 0.164], ["Si", 0.3333, 0.5, 0.164], ["Si", 0.5, 0.8333, 0.164], ["Si", 0.5, 0.3333, 0.164], ["Si", 0.6667, 0.6667, 0.164], ["Si", 0.8333, 0.0, 0.164], ["Si", 0.6667, 0.1667, 0.164], ["Si", 0.8333, 0.5, 0.164], ["Si", 0.0, 0.8333, 0.164], ["Si", 0.0, 0.3333, 0.164], ["C", 1.0, 0.5, 0.1775], ["C", 0.1667, 0.8333, 0.1775], ["C", 0.0, 0.0, 0.1775], ["C", 0.1667, 0.3333, 0.1775], ["C", 0.3333, 0.6667, 0.1775], ["C", 0.3333, 0.1667, 0.1775], ["C", 0.5, 0.5, 0.1775], ["C", 0.6667, 0.8333, 0.1775], ["C", 0.5, 1.0, 0.1775], ["C", 0.6667, 0.3333, 0.1775], ["C", 0.8333, 0.6667, 0.1775], ["C", 0.8333, 0.1667, 0.1775], ["Si", 1.0, 0.5, 0.2186], ["Si", 0.1667, 0.8333, 0.2186], ["Si", 0.0, 0.0, 0.2186], ["Si", 0.1667, 0.3333, 0.2186], ["Si", 0.3333, 0.6667, 0.2186], ["Si", 0.3333, 0.1667, 0.2186], ["Si", 0.5, 0.5, 0.2186], ["Si", 0.6667, 0.8333, 0.2186], ["Si", 0.5, 1.0, 0.2186], ["Si", 0.6667, 0.3333, 0.2186], ["Si", 0.8333, 0.6667, 0.2186], ["Si", 0.8333, 0.1667, 0.2186], ["C", 0.1667, 0.6667, 0.2323], ["C", 0.3333, 0.0, 0.2323], ["C", 0.1667, 0.1667, 0.2323], ["C", 0.3333, 0.5, 0.2323], ["C", 0.5, 0.8333, 0.2323], ["C", 0.5, 0.3333, 0.2323], ["C", 0.6667, 0.6667, 0.2323], ["C", 0.8333, 0.0, 0.2323], ["C", 0.6667, 0.1667, 0.2323], ["C", 0.8333, 0.5, 0.2323], ["C", 0.0, 0.8333, 0.2323], ["C", 0.0, 0.3333, 0.2323], ["H", 0.1667, 0.6667, 0.2555], ["H", 0.3333, 0.0, 0.2555], ["H", 0.1667, 0.1667, 0.2555], ["H", 0.3333, 0.5, 0.2555], ["H", 0.5, 0.8333, 0.2555], ["H", 0.5, 0.3333, 0.2555], ["H", 0.6667, 0.6667, 0.2555], ["H", 0.8333, 0.0, 0.2555], ["H", 0.6667, 0.1667, 0.2555], ["H", 0.8333, 0.5, 0.2555], ["H", 0.0, 0.8333, 0.2555], ["H", 0.0, 0.3333, 0.2555], ["O", 0.4006, 0.5168, 0.7052], ["Sr", 0.3818, 0.0839, 0.8188], ["O", 0.5046, 0.0181, 0.6306], ["Hf", 0.8048, 0.4859, 0.6595], ["O", 0.3228, 0.1328, 0.6837], ["Hf", 0.4932, 0.1835, 0.6579], ["O", 0.8165, 0.7706, 0.8358], ["O", 0.795, 0.9654, 0.6819], ["O", 0.9952, 0.3546, 0.9149], ["O", 0.5081, 0.3537, 0.9148], ["O", 0.3157, 0.2274, 0.7842], ["O", 0.894, 0.6608, 0.6832], ["Sr", 0.9103, 0.6608, 0.743], ["O", 0.0923, 0.6103, 0.8939], ["O", 0.3308, 0.1705, 0.6293], ["O", 0.1787, 0.1848, 0.9179], ["Hf", 0.9948, 0.7861, 0.8197], ["Hf", 0.4304, 0.5956, 0.6631], ["O", 0.5916, 0.3185, 0.8268], ["O", 0.52, 0.1751, 0.7377], ["O", 0.3387, 0.678, 0.9646], ["O", 0.1943, 0.5119, 0.6787], ["O", 0.9994, 0.9993, 0.9633], ["O", 0.8593, 0.5886, 0.8004], ["O", 0.4684, 0.7917, 0.678], ["O", 0.1125, 0.2768, 0.8635], ["O", 0.0234, 0.5219, 0.9623], ["O", 0.0802, 0.8771, 0.7803], ["Hf", 0.5093, 0.8412, 0.9378], ["O", 0.6225, 0.0323, 0.9172], ["O", 0.4841, 0.4981, 0.6313], ["O", 0.8118, 0.8411, 0.7323], ["O", 0.4499, 0.7215, 0.7433], ["O", 0.7826, 0.4861, 0.865], ["Hf", 0.6002, 0.6897, 0.7249], ["O", 0.8225, 0.6568, 0.6301], ["O", 0.6131, 0.5508, 0.7497], ["O", 0.1679, 0.3331, 0.9641], ["Sr", 0.3976, 0.3157, 0.7331], ["O", 0.1366, 0.4398, 0.7516], ["Hf", 0.0219, 0.3393, 0.6608], ["Sr", 0.8379, 0.5124, 0.9209], ["O", 0.6418, 0.6714, 0.6803], ["O", 0.1782, 0.7179, 0.7194], ["O", 0.0898, 0.0266, 0.827], ["O", 0.9852, 0.4948, 0.6323], ["Sr", 0.287, 0.9697, 0.7283], ["O", 0.5023, 0.0028, 0.9652], ["Hf", 0.6969, 0.2521, 0.7155], ["Sr", 0.595, 0.5317, 0.8031], ["Hf", 0.0224, 0.3946, 0.8694], ["O", 0.8417, 0.4092, 0.7407], ["O", 0.6674, 0.323, 0.9628], ["Sr", 0.1881, 0.7299, 0.6653], ["O", 0.8711, 0.3647, 0.681], ["O", 0.6685, 0.8311, 0.6308], ["O", 0.3512, 0.0207, 0.9163], ["Hf", 0.1133, 0.0846, 0.7813], ["O", 0.2977, 0.4916, 0.9139], ["O", 0.8239, 0.2452, 0.8566], ["O", 0.3399, 0.1748, 0.9629], ["O", 0.0676, 0.2091, 0.685], ["Hf", 0.8213, 0.4111, 0.8252], ["O", 0.8466, 0.1658, 0.9652], ["O", 0.9856, 0.9836, 0.6308], ["O", 0.1364, 0.0812, 0.7364], ["O", 0.1531, 0.3045, 0.6312], ["Hf", 0.152, 0.1126, 0.6598], ["O", 0.6224, 0.3583, 0.6841], ["Hf", 0.5419, 0.1725, 0.932], ["O", 0.33, 0.6544, 0.6303], ["O", 0.831, 0.1655, 0.6331], ["Hf", 0.2604, 0.5895, 0.7242], ["Hf", 0.5659, 0.3662, 0.8694], ["O", 0.3363, 0.7669, 0.9125], ["Hf", 0.7987, 0.8208, 0.9353], ["O", 0.5452, 0.5403, 0.8581], ["Hf", 0.6954, 0.736, 0.8709], ["Hf", 0.9398, 0.045, 0.7198], ["Hf", 0.9289, 0.2981, 0.7608], ["Hf", 0.6492, 0.0657, 0.8738], ["O", 0.8221, 0.1588, 0.7259], ["O", 0.6083, 0.7569, 0.9146], ["O", 0.493, 0.504, 0.9657], ["Hf", 0.1772, 0.0031, 0.9356], ["O", 0.0263, 0.9446, 0.6854], ["O", 0.9609, 0.1239, 0.7663], ["O", 0.0326, 0.501, 0.8348], ["O", 0.8175, 0.7144, 0.9025], ["O", 0.165, 0.8202, 0.8425], ["O", 0.3472, 0.1984, 0.8617], ["Hf", 0.8415, 0.8073, 0.6634], ["Hf", 0.2481, 0.8465, 0.8822], ["O", 0.6544, 0.3333, 0.6291], ["O", 0.1648, 0.8636, 0.6297], ["Hf", 0.1784, 0.5674, 0.9297], ["O", 0.64, 0.2455, 0.8942], ["O", 0.4429, 0.9774, 0.8616], ["Hf", 0.6363, 0.9646, 0.6601], ["O", 0.6709, 0.9028, 0.8617], ["O", 0.8181, 0.2763, 0.7952], ["O", 0.5821, 0.092, 0.6829], ["O", 0.6655, 0.8415, 0.9668], ["Hf", 0.9896, 0.188, 0.9355], ["O", 0.1618, 0.8511, 0.9637], ["Hf", 0.1436, 0.1133, 0.8679], ["O", 0.8297, 0.6836, 0.963], ["O", 0.1107, 0.9264, 0.8941], ["O", 0.8904, 0.0086, 0.9126], ["Hf", 0.3587, 0.3757, 0.9354]]}, "structure_after_r2scan": {"lattice_angstrom": [[9.228, 5.328, 0.0], [-9.228, 5.328, 0.0], [0.0, 0.0, 46.069]], "sites_fractional": [["Si", 0.9984, 0.4995, 0.5957], ["Si", 0.1647, 0.8383, 0.5958], ["Si", 0.9943, 0.9937, 0.5946], ["Si", 0.1647, 0.3274, 0.595], ["Si", 0.3303, 0.6625, 0.5953], ["Si", 0.332, 0.1655, 0.5934], ["Si", 0.4955, 0.4978, 0.5957], ["Si", 0.6648, 0.8301, 0.5947], ["Si", 0.4978, 0.0002, 0.5945], ["Si", 0.6633, 0.3313, 0.5931], ["Si", 0.8297, 0.6636, 0.594], ["Si", 0.8317, 0.1649, 0.5969], ["C", 0.1646, 0.6674, 0.5826], ["C", 0.333, 0.0001, 0.5807], ["C", 0.1628, 0.1615, 0.5812], ["C", 0.3294, 0.4958, 0.5813], ["C", 0.4979, 0.8319, 0.582], ["C", 0.4978, 0.3333, 0.5809], ["C", 0.6632, 0.6638, 0.5813], ["C", 0.8307, 0.999, 0.5818], ["C", 0.6666, 0.1655, 0.5814], ["C", 0.832, 0.498, 0.5813], ["C", 0.9957, 0.8301, 0.5808], ["C", 0.9986, 0.3319, 0.5826], ["Si", 0.1662, 0.6668, 0.5409], ["Si", 0.3333, 0.9998, 0.5401], ["Si", 0.1658, 0.1655, 0.5402], ["Si", 0.3325, 0.499, 0.5404], ["Si", 0.4996, 0.8331, 0.5406], ["Si", 0.4995, 0.3336, 0.54], ["Si", 0.6658, 0.6661, 0.5403], ["Si", 0.8328, 0.0, 0.5405], ["Si", 0.667, 0.1662, 0.5403], ["Si", 0.8335, 0.4998, 0.5401], ["Si", 0.9992, 0.8327, 0.5402], ["Si", 0.9997, 0.3331, 0.5408], ["C", 0.1667, 0.5, 0.5267], ["C", 0.3333, 0.8333, 0.5267], ["C", 0.1667, 1.0, 0.5267], ["C", 0.3333, 0.3333, 0.5267], ["C", 0.5, 0.6667, 0.5267], ["C", 0.5, 0.1667, 0.5267], ["C", 0.6667, 0.5, 0.5267], ["C", 0.8333, 0.8333, 0.5267], ["C", 0.6667, 1.0, 0.5267], ["C", 0.8333, 0.3333, 0.5267], ["C", 0.0, 0.6667, 0.5267], ["C", 0.0, 0.1667, 0.5267], ["Si", 0.1667, 0.5, 0.4855], ["Si", 0.3333, 0.8333, 0.4855], ["Si", 0.1667, 1.0, 0.4855], ["Si", 0.3333, 0.3333, 0.4855], ["Si", 0.5, 0.6667, 0.4855], ["Si", 0.5, 0.1667, 0.4855], ["Si", 0.6667, 0.5, 0.4855], ["Si", 0.8333, 0.8333, 0.4855], ["Si", 0.6667, 1.0, 0.4855], ["Si", 0.8333, 0.3333, 0.4855], ["Si", 0.0, 0.6667, 0.4855], ["Si", 0.0, 0.1667, 0.4855], ["C", 0.1667, 0.6667, 0.4719], ["C", 0.3333, 0.0, 0.4719], ["C", 0.1667, 0.1667, 0.4719], ["C", 0.3333, 0.5, 0.4719], ["C", 0.5, 0.8333, 0.4719], ["C", 0.5, 0.3333, 0.4719], ["C", 0.6667, 0.6667, 0.4719], ["C", 0.8333, 0.0, 0.4719], ["C", 0.6667, 0.1667, 0.4719], ["C", 0.8333, 0.5, 0.4719], ["C", 0.0, 0.8333, 0.4719], ["C", 0.0, 0.3333, 0.4719], ["Si", 0.1667, 0.6667, 0.4309], ["Si", 0.3333, 0.0, 0.4309], ["Si", 0.1667, 0.1667, 0.4309], ["Si", 0.3333, 0.5, 0.4309], ["Si", 0.5, 0.8333, 0.4309], ["Si", 0.5, 0.3333, 0.4309], ["Si", 0.6667, 0.6667, 0.4309], ["Si", 0.8333, 0.0, 0.4309], ["Si", 0.6667, 0.1667, 0.4309], ["Si", 0.8333, 0.5, 0.4309], ["Si", 0.0, 0.8333, 0.4309], ["Si", 0.0, 0.3333, 0.4309], ["C", 1.0, 0.5, 0.4173], ["C", 0.1667, 0.8333, 0.4173], ["C", 0.0, 0.0, 0.4173], ["C", 0.1667, 0.3333, 0.4173], ["C", 0.3333, 0.6667, 0.4173], ["C", 0.3333, 0.1667, 0.4173], ["C", 0.5, 0.5, 0.4173], ["C", 0.6667, 0.8333, 0.4173], ["C", 0.5, 1.0, 0.4173], ["C", 0.6667, 0.3333, 0.4173], ["C", 0.8333, 0.6667, 0.4173], ["C", 0.8333, 0.1667, 0.4173], ["Si", 1.0, 0.5, 0.3762], ["Si", 0.1667, 0.8333, 0.3762], ["Si", 0.0, 0.0, 0.3762], ["Si", 0.1667, 0.3333, 0.3762], ["Si", 0.3333, 0.6667, 0.3762], ["Si", 0.3333, 0.1667, 0.3762], ["Si", 0.5, 0.5, 0.3762], ["Si", 0.6667, 0.8333, 0.3762], ["Si", 0.5, 1.0, 0.3762], ["Si", 0.6667, 0.3333, 0.3762], ["Si", 0.8333, 0.6667, 0.3762], ["Si", 0.8333, 0.1667, 0.3762], ["C", 0.1667, 0.6667, 0.3625], ["C", 0.3333, 0.0, 0.3625], ["C", 0.1667, 0.1667, 0.3625], ["C", 0.3333, 0.5, 0.3625], ["C", 0.5, 0.8333, 0.3625], ["C", 0.5, 0.3333, 0.3625], ["C", 0.6667, 0.6667, 0.3625], ["C", 0.8333, 0.0, 0.3625], ["C", 0.6667, 0.1667, 0.3625], ["C", 0.8333, 0.5, 0.3625], ["C", 0.0, 0.8333, 0.3625], ["C", 0.0, 0.3333, 0.3625], ["H", 0.1667, 0.6667, 0.3393], ["H", 0.3333, 0.0, 0.3393], ["H", 0.1667, 0.1667, 0.3393], ["H", 0.3333, 0.5, 0.3393], ["H", 0.5, 0.8333, 0.3393], ["H", 0.5, 0.3333, 0.3393], ["H", 0.6667, 0.6667, 0.3393], ["H", 0.8333, 0.0, 0.3393], ["H", 0.6667, 0.1667, 0.3393], ["H", 0.8333, 0.5, 0.3393], ["H", 0.0, 0.8333, 0.3393], ["H", 0.0, 0.3333, 0.3393], ["Si", 0.0055, 0.5045, 0.998], ["Si", 0.1672, 0.8353, 0.9993], ["Si", 0.0012, 0.9991, 0.0002], ["Si", 0.1682, 0.3347, 0.0002], ["Si", 0.3349, 0.6682, 0.0006], ["Si", 0.3376, 0.1691, 0.9998], ["Si", 0.5015, 0.502, 0.0005], ["Si", 0.6686, 0.8348, 0.0024], ["Si", 0.5023, 0.0013, 0.0007], ["Si", 0.6699, 0.333, 0.9985], ["Si", 0.8339, 0.6686, 0.9988], ["Si", 0.8364, 0.1673, 0.0003], ["C", 0.1688, 0.6697, 0.0131], ["C", 0.3349, 0.0017, 0.0132], ["C", 0.1688, 0.1672, 0.0129], ["C", 0.3337, 0.5008, 0.0138], ["C", 0.501, 0.8343, 0.0143], ["C", 0.5034, 0.3346, 0.013], ["C", 0.6683, 0.6672, 0.014], ["C", 0.8367, 0.0013, 0.0142], ["C", 0.6694, 0.1678, 0.0135], ["C", 0.836, 0.5015, 0.0116], ["C", 0.0005, 0.8334, 0.0134], ["C", 0.0024, 0.3364, 0.0131], ["Si", 0.1666, 0.6671, 0.0543], ["Si", 0.3334, 0.0003, 0.0544], ["Si", 0.167, 0.1665, 0.0544], ["Si", 0.3329, 0.5, 0.0547], ["Si", 0.4998, 0.8333, 0.055], ["Si", 0.5007, 0.3332, 0.0543], ["Si", 0.6671, 0.6664, 0.0547], ["Si", 0.8343, 0.0003, 0.0549], ["Si", 0.6672, 0.1671, 0.0544], ["Si", 0.8338, 0.5002, 0.0537], ["Si", 0.9998, 0.8331, 0.0544], ["Si", 0.0005, 0.3344, 0.0543], ["C", 0.1667, 0.5, 0.0682], ["C", 0.3333, 0.8333, 0.0682], ["C", 0.1667, 1.0, 0.0682], ["C", 0.3333, 0.3333, 0.0682], ["C", 0.5, 0.6667, 0.0682], ["C", 0.5, 0.1667, 0.0682], ["C", 0.6667, 0.5, 0.0682], ["C", 0.8333, 0.8333, 0.0682], ["C", 0.6667, 1.0, 0.0682], ["C", 0.8333, 0.3333, 0.0682], ["C", 0.0, 0.6667, 0.0682], ["C", 0.0, 0.1667, 0.0682], ["Si", 0.1667, 0.5, 0.1093], ["Si", 0.3333, 0.8333, 0.1093], ["Si", 0.1667, 1.0, 0.1093], ["Si", 0.3333, 0.3333, 0.1093], ["Si", 0.5, 0.6667, 0.1093], ["Si", 0.5, 0.1667, 0.1093], ["Si", 0.6667, 0.5, 0.1093], ["Si", 0.8333, 0.8333, 0.1093], ["Si", 0.6667, 1.0, 0.1093], ["Si", 0.8333, 0.3333, 0.1093], ["Si", 0.0, 0.6667, 0.1093], ["Si", 0.0, 0.1667, 0.1093], ["C", 0.1667, 0.6667, 0.123], ["C", 0.3333, 0.0, 0.123], ["C", 0.1667, 0.1667, 0.123], ["C", 0.3333, 0.5, 0.123], ["C", 0.5, 0.8333, 0.123], ["C", 0.5, 0.3333, 0.123], ["C", 0.6667, 0.6667, 0.123], ["C", 0.8333, 0.0, 0.123], ["C", 0.6667, 0.1667, 0.123], ["C", 0.8333, 0.5, 0.123], ["C", 0.0, 0.8333, 0.123], ["C", 0.0, 0.3333, 0.123], ["Si", 0.1667, 0.6667, 0.164], ["Si", 0.3333, 0.0, 0.164], ["Si", 0.1667, 0.1667, 0.164], ["Si", 0.3333, 0.5, 0.164], ["Si", 0.5, 0.8333, 0.164], ["Si", 0.5, 0.3333, 0.164], ["Si", 0.6667, 0.6667, 0.164], ["Si", 0.8333, 0.0, 0.164], ["Si", 0.6667, 0.1667, 0.164], ["Si", 0.8333, 0.5, 0.164], ["Si", 0.0, 0.8333, 0.164], ["Si", 0.0, 0.3333, 0.164], ["C", 1.0, 0.5, 0.1775], ["C", 0.1667, 0.8333, 0.1775], ["C", 0.0, 0.0, 0.1775], ["C", 0.1667, 0.3333, 0.1775], ["C", 0.3333, 0.6667, 0.1775], ["C", 0.3333, 0.1667, 0.1775], ["C", 0.5, 0.5, 0.1775], ["C", 0.6667, 0.8333, 0.1775], ["C", 0.5, 1.0, 0.1775], ["C", 0.6667, 0.3333, 0.1775], ["C", 0.8333, 0.6667, 0.1775], ["C", 0.8333, 0.1667, 0.1775], ["Si", 1.0, 0.5, 0.2186], ["Si", 0.1667, 0.8333, 0.2186], ["Si", 0.0, 0.0, 0.2186], ["Si", 0.1667, 0.3333, 0.2186], ["Si", 0.3333, 0.6667, 0.2186], ["Si", 0.3333, 0.1667, 0.2186], ["Si", 0.5, 0.5, 0.2186], ["Si", 0.6667, 0.8333, 0.2186], ["Si", 0.5, 1.0, 0.2186], ["Si", 0.6667, 0.3333, 0.2186], ["Si", 0.8333, 0.6667, 0.2186], ["Si", 0.8333, 0.1667, 0.2186], ["C", 0.1667, 0.6667, 0.2323], ["C", 0.3333, 0.0, 0.2323], ["C", 0.1667, 0.1667, 0.2323], ["C", 0.3333, 0.5, 0.2323], ["C", 0.5, 0.8333, 0.2323], ["C", 0.5, 0.3333, 0.2323], ["C", 0.6667, 0.6667, 0.2323], ["C", 0.8333, 0.0, 0.2323], ["C", 0.6667, 0.1667, 0.2323], ["C", 0.8333, 0.5, 0.2323], ["C", 0.0, 0.8333, 0.2323], ["C", 0.0, 0.3333, 0.2323], ["H", 0.1667, 0.6667, 0.2555], ["H", 0.3333, 0.0, 0.2555], ["H", 0.1667, 0.1667, 0.2555], ["H", 0.3333, 0.5, 0.2555], ["H", 0.5, 0.8333, 0.2555], ["H", 0.5, 0.3333, 0.2555], ["H", 0.6667, 0.6667, 0.2555], ["H", 0.8333, 0.0, 0.2555], ["H", 0.6667, 0.1667, 0.2555], ["H", 0.8333, 0.5, 0.2555], ["H", 0.0, 0.8333, 0.2555], ["H", 0.0, 0.3333, 0.2555], ["O", 0.4053, 0.5128, 0.7051], ["Sr", 0.3884, 0.072, 0.8188], ["O", 0.5062, 0.0154, 0.6306], ["Hf", 0.8084, 0.4832, 0.6593], ["O", 0.3266, 0.1263, 0.6837], ["Hf", 0.4979, 0.1809, 0.6579], ["O", 0.8172, 0.7573, 0.836], ["O", 0.7993, 0.9629, 0.6817], ["O", 0.9997, 0.3495, 0.915], ["O", 0.5102, 0.3468, 0.9145], ["O", 0.3161, 0.2087, 0.7842], ["O", 0.8966, 0.6574, 0.6832], ["Sr", 0.9208, 0.659, 0.7427], ["O", 0.0969, 0.6069, 0.8944], ["O", 0.335, 0.1702, 0.6294], ["O", 0.1813, 0.18, 0.9176], ["Hf", 0.999, 0.7757, 0.8205], ["Hf", 0.4333, 0.5949, 0.6627], ["O", 0.5984, 0.3066, 0.8271], ["O", 0.5293, 0.1749, 0.738], ["O", 0.3406, 0.6746, 0.9648], ["O", 0.1988, 0.5086, 0.6788], ["O", 0.0021, 0.9981, 0.9634], ["O", 0.8656, 0.5787, 0.8009], ["O", 0.4728, 0.7906, 0.6777], ["O", 0.1234, 0.2734, 0.8627], ["O", 0.0247, 0.5184, 0.9625], ["O", 0.0783, 0.8623, 0.7808], ["Hf", 0.5127, 0.8361, 0.938], ["O", 0.6278, 0.0267, 0.9176], ["O", 0.4864, 0.4975, 0.631], ["O", 0.8162, 0.8354, 0.7315], ["O", 0.4552, 0.7203, 0.7426], ["O", 0.7859, 0.48, 0.865], ["Hf", 0.6035, 0.6838, 0.7248], ["O", 0.8242, 0.6549, 0.63], ["O", 0.6147, 0.5461, 0.7501], ["O", 0.1701, 0.3303, 0.964], ["Sr", 0.3993, 0.3091, 0.7339], ["O", 0.1473, 0.4347, 0.7516], ["Hf", 0.026, 0.3353, 0.6609], ["Sr", 0.8414, 0.5069, 0.9212], ["O", 0.6449, 0.6693, 0.68], ["O", 0.1814, 0.7124, 0.7194], ["O", 0.0883, 0.015, 0.8273], ["O", 0.988, 0.4927, 0.6322], ["Sr", 0.301, 0.9662, 0.728], ["O", 0.5043, 0.9986, 0.9651], ["Hf", 0.7053, 0.2516, 0.7155], ["Sr", 0.6097, 0.53, 0.8041], ["Hf", 0.0343, 0.3911, 0.8699], ["O", 0.8516, 0.4067, 0.7409], ["O", 0.6682, 0.3202, 0.9629], ["Sr", 0.1888, 0.7255, 0.665], ["O", 0.8772, 0.3643, 0.681], ["O", 0.6692, 0.8288, 0.6306], ["O", 0.3551, 0.0164, 0.9168], ["Hf", 0.1138, 0.0702, 0.7813], ["O", 0.3004, 0.4869, 0.9139], ["O", 0.835, 0.2414, 0.8576], ["O", 0.3404, 0.1714, 0.9629], ["O", 0.0726, 0.205, 0.685], ["Hf", 0.8292, 0.4019, 0.8259], ["O", 0.8483, 0.163, 0.9652], ["O", 0.9871, 0.9832, 0.6307], ["O", 0.1391, 0.0655, 0.7365], ["O", 0.1555, 0.3049, 0.631], ["Hf", 0.1558, 0.1072, 0.6595], ["O", 0.6276, 0.3552, 0.6842], ["Hf", 0.5462, 0.1668, 0.9322], ["O", 0.3304, 0.6525, 0.6304], ["O", 0.8324, 0.1635, 0.6331], ["Hf", 0.2656, 0.5852, 0.724], ["Hf", 0.5696, 0.3566, 0.8693], ["O", 0.3405, 0.7622, 0.9129], ["Hf", 0.8013, 0.8159, 0.9354], ["O", 0.5471, 0.5304, 0.8584], ["Hf", 0.6968, 0.7263, 0.8713], ["Hf", 0.9457, 0.0399, 0.7197], ["Hf", 0.9377, 0.294, 0.7605], ["Hf", 0.6576, 0.0599, 0.8744], ["O", 0.8276, 0.1552, 0.7258], ["O", 0.611, 0.7509, 0.9146], ["O", 0.4931, 0.5, 0.9655], ["Hf", 0.1808, 0.9995, 0.9358], ["O", 0.0304, 0.9408, 0.6848], ["O", 0.9694, 0.1192, 0.7652], ["O", 0.0405, 0.4986, 0.8357], ["O", 0.8201, 0.7085, 0.9028], ["O", 0.174, 0.8164, 0.8427], ["O", 0.3497, 0.1867, 0.8615], ["Hf", 0.8442, 0.8041, 0.6631], ["Hf", 0.2542, 0.8421, 0.8827], ["O", 0.6566, 0.3315, 0.6291], ["O", 0.1654, 0.8628, 0.6301], ["Hf", 0.1821, 0.5629, 0.9304], ["O", 0.6437, 0.2384, 0.8942], ["O", 0.4513, 0.9706, 0.8624], ["Hf", 0.6417, 0.9641, 0.6599], ["O", 0.6782, 0.8968, 0.8619], ["O", 0.8324, 0.2703, 0.7956], ["O", 0.5888, 0.0913, 0.683], ["O", 0.6686, 0.8385, 0.9668], ["Hf", 0.9918, 0.1824, 0.936], ["O", 0.1637, 0.8481, 0.9639], ["Hf", 0.1474, 0.1062, 0.8679], ["O", 0.8313, 0.6799, 0.9633], ["O", 0.1154, 0.921, 0.8943], ["O", 0.8932, 0.0043, 0.9126], ["Hf", 0.3614, 0.3702, 0.9352]]}, "definitions": "The barrier for holes is the channel's valence edge less the insulator's, and that for electrons is the insulator's conduction edge less the channel's. By our own rule, the glass's valence edge passes over one filled level for every 20 anions, which in oxides usually puts it 0.2 to 0.7 eV under the highest, and with nitrogen can put it further. Its conduction edge passes over up to as many empty levels that are spread over fewer than ten atoms.", "run_times": ["r²SCAN and HSE06 on the channel's crystal (8 atoms): 8 s on 16 vCPUs (Intel Xeon).", "melt, quench and vibrations of the glass with PET-MAD, 6 runs (98 atoms): 1,876 to 2,606 s each on 4 vCPUs (AMD EPYC).", "r²SCAN relaxation of the glass in the DFT code, 6 runs (98 atoms): 123 to 429 s each on 16 vCPUs (AMD EPYC, Intel Xeon).", "levels of the glass in the DFT code, once with HSE06 and twice with dielectric-dependent PBE0, 6 runs (98 atoms): 647 to 1,351 s each on 16 vCPUs (AMD EPYC, Intel Xeon).", "melt and quench of the insulator on the channel with PET-MAD, 10 runs (278 atoms): 771 to 1,670 s each on 16 vCPUs (AMD EPYC, Intel Xeon).", "r²SCAN relaxation of the stack in the DFT code, 10 runs (374 atoms): 268 to 513 s each on 16 vCPUs (AMD EPYC, Intel Xeon)."]}